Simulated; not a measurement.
{"formula": "MnGeTeO6", "space_group": "P-31c", "property": "phonon spectrum", "method": {"name": "harmonic phonons by finite displacements in r²SCAN+U", "program": "The DFT code for the forces and phonopy 4.13 for the interpolation, with our own scripts for the force constants and sums", "known_error": "In our tests of r²SCAN on magnetic insulators, mostly with a U, the highest optical frequency at Γ, without any longitudinal shift, was typically 1% from the measured one and at worst 35% (17 crystals), and the entropy, which lacks the spins' part, up to 22% too low (4)."}, "notes": ["The force constants are from frozen waves at 4 distinct wavevectors, on a superlattice that is at least 10 Å across.", "The LO–TO splitting is from Born charges and ε∞ found by perturbation theory with PBEsol+U, on the crystal as relaxed in PBEsol+U, with a U of 3.9 eV on Mn, so the longitudinal modes and the highest frequency are less sure than the rest.", "The sums over the modes are given whether or not the crystal survives to each temperature, and leave out anharmonicity, thermal expansion and the spins' part.", "An instability between the calculated wavevectors could be missed, as could a weak one to a uniform strain.", "The Debye temperature is that of a Debye spectrum with the same mean frequency, and can lie far from the usual one, which rests on the sound waves.", "The dispersion's lines are in the reciprocal axes of the conventional cell, and run from Γ up to the wave that doubles the primitive cell. A point with * is interpolated, which is least sure for the lowest branches, and can make a real mode imaginary. At ζ = 0 the longitudinal modes have their shift for that direction.", "The values leave out spin–orbit coupling.", "The remaining notes are on the crystal's structure and ground state.", "In our tests on oxides of divalent Mn or Ni, the gap in r²SCAN with a U was mostly too narrow, by up to 1.8 eV.", "r²SCAN+U can choose the wrong magnetic order, or give one to a crystal that really has none."], "caution": "The crystal's structure or ground state is in some doubt; see the notes after the results.", "values": {"has_imaginary_modes": false, "highest_frequency_cm-1": 737, "optical_frequencies_at_gamma_cm-1": [73, 73, 131, 147, 147, 160, 167, 167, 170, 171, 224, 243, 243, 279, 279, 311, 331, 335, 335, 353, 353, 359, 359, 363, 363, 368, 392, 469, 469, 470, 470, 534, 534, 548, 548, 553, 583, 598, 598, 609, 609, 647, 650, 654, 695, 695, 698, 699, 702, 702, 736], "frequencies_at_zone_boundary_cm-1": {"A": [48, 48, 48, 48, 88, 88, 158, 158, 158, 158, 165, 165, 230, 230, 259, 259, 259, 259, 318, 318, 345, 345, 345, 345, 361, 361, 361, 361, 382, 382, 469, 469, 469, 469, 541, 541, 541, 541, 588, 588, 604, 604, 604, 604, 652, 652, 698, 698, 698, 698, 698, 698, 735, 735], "M": [91, 99, 109, 122, 126, 144, 146, 151, 153, 161, 171, 187, 218, 235, 247, 258, 263, 264, 280, 297, 307, 311, 317, 318, 332, 344, 377, 387, 412, 435, 488, 494, 497, 501, 516, 529, 548, 555, 597, 610, 611, 618, 624, 635, 649, 659, 666, 671, 697, 699, 705, 712, 718, 719], "L": [102, 102, 107, 107, 133, 133, 152, 152, 165, 165, 170, 170, 227, 227, 245, 245, 271, 271, 291, 291, 305, 305, 322, 322, 334, 334, 382, 382, 424, 424, 489, 489, 500, 500, 524, 524, 554, 554, 599, 599, 614, 614, 629, 629, 660, 660, 668, 668, 696, 696, 708, 708, 718, 718]}, "dispersion_cm-1": {"(ζ, 0, 0)": {"ζ = 0": [0, 0, 0, 73, 73, 131, 147, 147, 160, 167, 170, 171, 183, 224, 243, 243, 279, 279, 311, 331, 335, 353, 353, 359, 359, 363, 363, 368, 383, 392, 469, 470, 470, 480, 534, 547, 547, 553, 583, 598, 598, 609, 609, 647, 650, 654, 664, 695, 695, 698, 699, 702, 732, 736], "ζ = 1/4*": [58, 72, 90, 107, 128, 138, 143, 150, 158, 166, 168, 172, 176, 203, 246, 252, 267, 281, 295, 315, 324, 336, 338, 338, 345, 368, 368, 376, 400, 414, 480, 485, 488, 494, 523, 526, 553, 569, 572, 604, 608, 615, 617, 641, 645, 662, 669, 685, 691, 697, 703, 703, 726, 728], "ζ = 1/2": [91, 99, 109, 122, 126, 144, 146, 151, 153, 161, 171, 187, 218, 235, 247, 258, 263, 264, 280, 297, 307, 311, 317, 318, 332, 344, 377, 387, 412, 435, 488, 494, 497, 501, 516, 529, 548, 555, 597, 610, 611, 618, 624, 635, 649, 659, 666, 671, 697, 699, 705, 712, 718, 719]}, "(ζ, ζ, 0)": {"ζ = 0": [0, 0, 0, 73, 73, 131, 147, 147, 160, 167, 170, 171, 183, 224, 243, 243, 279, 279, 311, 331, 335, 353, 353, 359, 359, 363, 363, 368, 383, 392, 469, 470, 470, 480, 534, 547, 547, 553, 583, 598, 598, 609, 609, 647, 650, 654, 664, 695, 695, 698, 699, 702, 732, 736], "ζ = 1/3*": [110, 110, 131, 131, 141, 141, 143, 143, 163, 163, 175, 175, 223, 223, 239, 243, 243, 259, 292, 292, 314, 314, 336, 341, 342, 342, 347, 347, 420, 438, 486, 490, 510, 510, 531, 533, 533, 539, 599, 599, 616, 616, 629, 650, 650, 658, 669, 669, 696, 696, 710, 710, 715, 718], "ζ = 1/2": [91, 99, 109, 122, 126, 144, 146, 151, 153, 161, 171, 187, 218, 235, 247, 258, 263, 264, 280, 297, 307, 311, 317, 318, 332, 344, 377, 387, 412, 435, 488, 494, 497, 501, 516, 529, 548, 555, 597, 610, 611, 618, 624, 635, 649, 659, 666, 671, 697, 699, 705, 712, 718, 719]}, "(0, 0, ζ)": {"ζ = 0": [0, 0, 0, 73, 73, 131, 147, 147, 160, 167, 167, 170, 224, 228, 243, 243, 279, 279, 313, 331, 335, 335, 353, 353, 359, 359, 363, 363, 368, 392, 469, 469, 470, 470, 534, 534, 547, 547, 583, 593, 598, 598, 609, 609, 650, 654, 695, 695, 698, 699, 702, 702, 722, 736], "ζ = 1/4*": [25, 25, 47, 66, 66, 119, 151, 151, 161, 165, 165, 169, 227, 229, 248, 248, 273, 273, 314, 326, 339, 339, 351, 351, 360, 360, 363, 363, 373, 389, 469, 469, 469, 469, 536, 536, 546, 546, 585, 592, 600, 600, 608, 608, 651, 654, 696, 696, 698, 698, 701, 701, 727, 737], "ζ = 1/2": [48, 48, 48, 48, 88, 88, 158, 158, 158, 158, 165, 165, 230, 230, 259, 259, 259, 259, 318, 318, 345, 345, 345, 345, 361, 361, 361, 361, 382, 382, 469, 469, 469, 469, 541, 541, 541, 541, 588, 588, 604, 604, 604, 604, 652, 652, 698, 698, 698, 698, 698, 698, 735, 735]}}, "density_of_states": {"bin_width_cm-1": 40, "percent_of_modes": [0, 1, 6, 9, 7, 3, 7, 6, 9, 4, 3, 1, 7, 6, 3, 8, 7, 9, 2]}, "mean_frequency_cm-1": 406, "mean_frequency_by_element_cm-1": {"Mn": 165, "Ge": 283, "Te": 261, "O": 491}, "debye_temperature_of_the_mean_frequency_K": 779, "widest_gap_cm-1": 28, "branch_groups": [{"branches": 30, "range_cm-1": [0, 441], "kinetic_energy_percent": {"O": 46, "Mn": 20, "Ge": 17, "Te": 17}}, {"branches": 24, "range_cm-1": [469, 737], "kinetic_energy_percent": {"O": 92}}], "zero_point_energy_meV_per_atom": 75.5, "vibrational_free_energy_meV_per_atom": {"50 K": 75, "100 K": 74, "200 K": 67, "298 K": 53, "600 K": -23, "1000 K": -179}, "vibrational_entropy_J_per_K_mol_atoms": {"50 K": 0.8, "100 K": 3.6, "200 K": 10.4, "298 K": 16.6, "600 K": 31.1, "1000 K": 43.1}, "isochoric_heat_capacity_J_per_K_mol_atoms": {"50 K": 2.1, "100 K": 6.4, "200 K": 13.5, "298 K": 17.9, "600 K": 22.7, "1000 K": 24.1}, "isochoric_specific_heat_at_298_K_J_per_g_K": 0.458, "mean_on_site_force_constant_N_per_m": {"Mn": 100, "Ge": 441, "Te": 775, "O": 256}, "rms_displacement_along_one_axis_at_298_K_Å": {"Mn": 0.081, "Ge": 0.062, "Te": 0.057, "O": 0.074}, "rms_displacement_along_one_axis_at_0_K_Å": {"Mn": 0.045, "Ge": 0.034, "Te": 0.028, "O": 0.052}, "rms_displacement_by_axis_at_298_K_Å": {"Mn": {"c": 0.077, "perpendicular to c": 0.083}, "Ge": {"c": 0.072, "perpendicular to c": 0.056}, "Te": {"c": 0.066, "perpendicular to c": 0.052}, "O": {"c": 0.078, "perpendicular to c": 0.072}}}, "structure": {"cell": {"a": 5.012, "c": 9.389}, "sites": [["Mn", "2b", 0, 0, 0], ["Ge", "2c", "1/3", "2/3", 0.25], ["Te", "2d", "2/3", "1/3", 0.25], ["O", "12i", 0.0046, 0.3655, 0.1383]], "relaxed_in": "r²SCAN+U (U = 1.7 eV on Mn)", "starting_structure": "a calculated one from the Alexandria database"}, "ground_state": {"method": "r²SCAN+U", "program": "dft", "energy_above_hull_meV_per_atom": 0, "magnetic_order": "antiferromagnetic"}, "notes_on_the_results": {"notes": ["The optical frequencies at Γ are without the shift of the longitudinal modes, which takes none above the highest.", "The zone's boundary is listed only where a wave doubles the cell. The softest mode there has 39% of its kinetic energy on Te, 28% on O, 22% on Ge and 11% on Mn, and moves the atoms mostly perpendicular to c.", "The forces are those of its calculated antiferromagnetic order at 0 K.", "The remaining notes are on the crystal's structure and ground state.", "In rougher runs, whose k-points may differ, another magnetic order lies only 1.4 meV per Mn above the one that is given, and has a gap in r²SCAN+U that is about 0.4 eV narrower."]}, "run_times": {"this_property": ["r²SCAN+U single point, 48 runs (spin-polarised): from 15 s (18 atoms, 144 k-points) to 2.2 min (36 atoms, 72 k-points) on 16 vCPUs, summing to 60 min.", "PBEsol+U single point (18 atoms, 48 k-points, spin-polarised): 9 s on 4 vCPUs (Intel Xeon).", "PBEsol+U single point (18 atoms, 256 k-points, spin-polarised): 11 s on 16 vCPUs (Intel Xeon).", "PBEsol+U relaxation (18 atoms, 48 k-points, spin-polarised, 6 steps): 11 s on 16 vCPUs (Intel Xeon).", "PBEsol+U single point with band energies, 2 runs (18 atoms, 256 k-points, spin-polarised): 12 s (bands at 36 k-points) and 38 s (bands at 72 k-points) on 16 vCPUs (Intel Xeon).", "PBEsol+U DFPT permittivity and Born charges with their ground state (18 atoms, 75 k-points, further k-points of its own for the field's response, spin-polarised): 69 s on 16 vCPUs (Intel Xeon).", "phonopy, phonon spectrum and thermal properties from given force constants (18 atoms): 6 s on 4 vCPUs (AMD EPYC).", "phonopy, phonon density of states from given force constants (18 atoms): 4 s on 4 vCPUs (AMD EPYC).", "phonopy, phonon dispersion from given force constants (18 atoms): 2 s on 4 vCPUs (AMD EPYC).", "Together these used 17 vCPU-hours."]}}